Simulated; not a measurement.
{"defect": "interstitial H", "place": "3.5 Å into the amorphous Al₂O₃ from interface 1, orthorhombic HfO₂(100) under amorphous Al₂O₃", "stack": "orthorhombic HfO₂(100) on amorphous Al₂O₃", "series": ["interstitial H in a stack of orthorhombic HfO₂(100) on amorphous Al₂O₃, by its depth at interface 1, orthorhombic HfO₂(100) under amorphous Al₂O₃"], "model": "The clean cell has 285 atoms and is 11.3 × 11.3 Å in the plane. It repeats 13 Å of orthorhombic HfO₂ and 11 Å of amorphous Al₂O₃, with no vacuum. The periodic stack has 13 Å of orthorhombic HfO₂(100), at its own lattice, and 11 Å of amorphous Al₂O₃, with two abrupt interfaces and no hydrogen. The crystal's longest axis is normal to the interfaces, so it is polarised along them, and not across them. The glass was melted and quenched between the crystal's faces, with springs to keep the crystal whole, on the learned potential NEP89, and then annealed on the learned potential PET-MAD, while a restraint kept the layers from polarising along the normal. This one was chosen from 8 that r²SCAN relaxed, by their energies, gaps, built-in fields and odd coordinations. r²SCAN aged it by keeping whichever of 280 local disturbances lowered it, and relaxed its atoms and its period. It is one model of many possible local structures.", "method": "Plane-wave PAW DFT in our DFT code, with waves that fade out about a cutoff of 510 eV and end at 561, the one k-point (¼, ¼, ¼) and 0.01 eV of Gaussian smearing. The meta-GGA r²SCAN and the screened hybrid HSE06 each relaxed all the atoms, at a fixed lattice. The learned potential PET-MAD, which knows no charge, relaxed 70 starts near this site and proposed 32 forms. Rough neutral single points, and then the relaxed states' orbitals, suggested which charges could be stable with the Fermi level between about 0.0 and 6.1 eV on HSE06's scale below. No charge past ±4 was tried, nor past ±2 in a cell that differs from the clean one only by an O atom or an added H. r²SCAN relaxed the likeliest forms, and some that were built by rule, with the charge +1, 0 or −1. In each charge that it held, it also relaxed any new form among the lowest two that another learned potential found from those forms and 32 or more distortions. That search had two rounds, whose starts and forms are counted together, repeats included. The second had more and other distortions, and handed up to twice as many forms to r²SCAN. HSE06 relaxed the lowest of them and further starts, with the charge +1, 0 or −1. Each charge's lowest state was then solved again, in every functional, with a free spin and a search for lower electronic states. A charge counts only if it stays at the defect. Its periodic images are removed by this study's own solution of Komsa and Pasquarello's model, with a Gaussian charge and a fitted dipole between layers of calculated permittivity, lined up at the far atoms. As a check, HSE06 relaxed each state again in a cell of twice the area, without that search. A layer's band edges are calculated apart, in the same functional on a k-mesh, and lined up by the potential at its inner atoms. They are the bulk material's, and lack a thin layer's confinement, though a monolayer's are those of the lone sheet. A crystal's have r²SCAN's shift from spin–orbit coupling, which nothing else has, and a glass's lie in the tails of its bands. No energy has vibrations or temperature.", "known_errors": "Against 10 measured levels of dangling bonds at Si and SiC under SiO₂, HSE06 was 0.58 eV off on average (28% of the gap). That failed our check, as it did no better between like cases than predicting no change. On Si its +1/0 levels were on average 0.31 eV too low (28%), and its 0/−1 levels 0.13 eV too high (12%). On SiC those of a C adatom over a second-layer C, which may not be the measured centre, were 2.01 eV too high (62%). Against 46 measured levels of main-group defects in bulk crystals, placed in the middle of such stacks' channels, HSE06 gave a value for 43, and was 0.13 eV off on average (7% of the gap). That missed our marks, but beat predicting no change between like cases. Against 24 measured levels of transition metals placed likewise, HSE06 was 0.18 eV off on average (13% of the gap). That passed our check. Against 9 measured levels in insulators, which are less surely assigned, HSE06 gave a value for 7, and was 0.54 eV off on average (8% of the insulator's calculated gap), mostly too low. That missed our marks, but beat predicting no change between like cases. Against 36 measured valence offsets at insulators, HSE06 was 0.73 eV off on average (36% of their size), mostly too low. That missed our marks, but beat predicting no change between like cases. HSE06's isotropic hyperfine couplings were a median of 22% from 9 measured ones. That missed our marks, but beat predicting no change between like cases. This stack's HSE06 barrier for electrons from orthorhombic HfO₂ into amorphous Al₂O₃, as a mean over its interfaces, is 0.45 eV (164%) under the difference of their measured barriers on Si, and has the opposite sign, so which side's band edge is the higher is probably wrong here. A 4×4 k-mesh moved r²SCAN's formation energies of seven defects by up to 0.03 eV (about 1%) in a stack on Si that is 12 Å wide, and a Si vacancy's by 0.18 eV (about 5%) in one of 11 Å. The search for forms had one round unless the method says two, and it can miss a lower one, above all in a glass. After one round, a harder search put some charge over 0.1 eV lower in r²SCAN in 18 of 70 random defects, by 0.55 eV on average (19% of those formation energies) and up to 1.3. After two, a third round did so in 8 of 50 others, by 0.47 eV on average (23% of those formation energies) and up to 1.0. A state with fewer than two unpaired electrons had our DFT code's light search for lower electronic states, and its standard one lowered none of 180 such states. In 139 defects, VASP's r²SCAN levels on the same structures differed by 0.02 eV on average (0.8% of the first layer's HSE06 gap).", "notes": ["In charge +1 it lies 1.4 Å into the amorphous Al₂O₃ from interface 1, orthorhombic HfO₂(100) under amorphous Al₂O₃.", "In HSE06 the valence band of amorphous Al₂O₃ reaches into the gap of orthorhombic HfO₂, to 0.44 eV, so a level or a Fermi level under that lies in that band.", "In HSE06 the conduction band of amorphous Al₂O₃ reaches into the gap of orthorhombic HfO₂, to 5.87 eV, so a level or a Fermi level over that lies in that band."], "conventions": "Edges, levels and orbitals count from each functional's own valence edge of orthorhombic HfO₂, where that layer comes nearest to the defect. A formation energy has the Fermi level there, and exchanges atoms with H₂ molecules. Atoms keep their numbers in the clean stack. The near atoms' places count from the defect's centre, with z across the layers. Each is at its periodic image nearest that, so a bond may cross the cell's edge. An IAO charge is an atom's charge in our DFT code's intrinsic atomic orbitals. A distortion includes any shift of whole layers against each other, which so small a cell can exaggerate.", "band_edges_eV": {"HSE06": {"orthorhombic HfO₂": {"valence": 0.0, "conduction": 6.03}, "amorphous Al₂O₃": {"valence": 0.44, "conduction": 5.87}}, "HISS": {"orthorhombic HfO₂": {"valence": 0.0, "conduction": 6.91}, "amorphous Al₂O₃": {"valence": 0.44, "conduction": 6.95}}, "TASK": {"orthorhombic HfO₂": {"valence": 0.0, "conduction": 5.81}, "amorphous Al₂O₃": {"valence": 0.54, "conduction": 6.66}}, "r²SCAN": {"orthorhombic HfO₂": {"valence": 0.0, "conduction": 4.89}, "amorphous Al₂O₃": {"valence": 0.49, "conduction": 4.87}}, "G₀W₀ from HSE06, in the bulk crystal, on HSE06's scale, with no like correction to the defect's levels": {"known_error": "G₀W₀'s edges aren't shown to be better than the hybrids'. It has no vertex terms or vibrations, its gap of Si is 1.41 eV, or 26% over the 1.12 measured at room temperature, and a start from r²SCAN made seven crystals' gaps 6 to 15% narrower.", "orthorhombic HfO₂": {"valence": -0.82, "conduction": 6.08}}}, "lowest held charges as the Fermi level rises through the gap of orthorhombic HfO₂": {"HSE06": ["+1", "−1"], "HISS": ["+1", "−1"], "TASK": ["+1", "−1"], "r²SCAN": ["+1", "−1"]}, "charge_transition_levels": [{"charges": "+1/0", "eV": {"HSE06": 5.77, "HISS": 6.49, "TASK": 5.3, "r²SCAN": 4.76}, "against orthorhombic HfO₂": {"in the gap": ["HSE06", "HISS", "TASK", "r²SCAN"]}, "in_HSE06": {"both_charges_can_be_the_lowest": false, "mass_weighted_distortion_angstrom_root_u": 8.2, "note": "The two charges differ in their bonds, so the distortion and any relaxation energy include that rebonding, which may have a barrier.", "from the edges of orthorhombic HfO₂, eV": {"over_valence": 5.77, "under_conduction": 0.27}, "from the edges of amorphous Al₂O₃, eV": {"over_valence": 5.33, "under_conduction": 0.11}, "at the fixed atoms of charge 0": {"vertical_level_eV": 0.57, "relaxation_energy_eV": 5.2}, "eV in a cell of twice the area": 5.73}}, {"charges": "+1/−1", "eV": {"HSE06": 4.12, "HISS": 4.79, "TASK": 3.5, "r²SCAN": 3.27}, "against orthorhombic HfO₂": {"in the gap": ["HSE06", "HISS", "TASK", "r²SCAN"]}, "in_HSE06": {"both_charges_can_be_the_lowest": true, "mass_weighted_distortion_angstrom_root_u": 9.9, "note": "The two charges differ in their bonds, so the distortion and any relaxation energy include that rebonding, which may have a barrier.", "from the edges of orthorhombic HfO₂, eV": {"over_valence": 4.12, "under_conduction": 1.91}, "from the edges of amorphous Al₂O₃, eV": {"over_valence": 3.68, "under_conduction": 1.76}, "eV in a cell of twice the area": 4.12}}, {"charges": "0/−1", "eV": {"HSE06": 2.47, "HISS": 3.08, "TASK": 1.69, "r²SCAN": 1.77}, "against orthorhombic HfO₂": {"in the gap": ["HSE06", "HISS", "TASK", "r²SCAN"]}, "in_HSE06": {"both_charges_can_be_the_lowest": false, "mass_weighted_distortion_angstrom_root_u": 4.2, "note": "The two charges differ in their bonds, so the distortion and any relaxation energy include that rebonding, which may have a barrier.", "from the edges of orthorhombic HfO₂, eV": {"over_valence": 2.47, "under_conduction": 3.56}, "from the edges of amorphous Al₂O₃, eV": {"over_valence": 2.04, "under_conduction": 3.4}, "at the fixed atoms of charge 0": {"vertical_level_eV": 5.18, "relaxation_energy_eV": 2.71}, "at the fixed atoms of charge −1": {"vertical_level_eV": 0.48, "relaxation_energy_eV": 1.99}, "eV in a cell of twice the area": 2.5}}], "U = E(q+1) + E(q−1) − 2E(q), in eV, by q": {"0": {"HSE06": -3.29, "HISS": -3.41, "TASK": -3.61, "r²SCAN": -2.99}}, "charge_states": [{"charge": "+1", "formation_energy_eV": {"HSE06": -3.22, "HISS": -3.87, "r²SCAN": -2.35}, "in_HSE06": {"net_spin_moment_mu_B": 0, "atoms": [{"atom": "H286", "bonds_angstrom": {"O253": 0.97}, "iao_charge": 0.38}, {"atom": "O149", "bonds_angstrom": {"Al161": 2.022, "Hf49": 2.118, "Hf42": 2.225}, "bond_angles_degrees": [92.8, 102.8, 151.5], "iao_charge": -0.81, "iao_charge_in_the_clean_stack": -0.8}, {"atom": "Al180", "bonds_angstrom": {"O211": 1.791, "O253": 1.8, "O265": 1.814, "O137": 1.827, "O237": 1.863}, "iao_charge": 1.23, "iao_charge_in_the_clean_stack": 1.21}, {"atom": "Al200", "bonds_angstrom": {"O227": 1.815, "O254": 1.836, "O283": 1.89, "O217": 1.902, "O261": 1.907}, "iao_charge": 1.25, "iao_charge_in_the_clean_stack": 1.27}, {"atom": "O253", "bonds_angstrom": {"H286": 0.97, "Al180": 1.8, "Hf47": 2.155}, "bond_angles_degrees": [101.3, 109.8, 139.2], "iao_charge": -0.76, "iao_charge_in_the_clean_stack": -0.86}], "new_bonds_angstrom": {"Al200–O254": 1.84, "O253–H286": 0.97}, "broken_bonds_angstrom": {"O149–Al180": 2.52, "Al200–O253": 2.74}, "largest_move_of_a_host_atom_angstrom": {"within 5 Å": 0.75, "beyond": 0.15}, "included_correction_for_periodic_images_eV": 0.05, "near_atoms_angstrom": {"O243": [-0.63, -0.03, 1.56], "Al172": [-0.83, 0.13, -1.94], "O217": [-0.77, 1.8, -1.25], "O228": [-2.07, -0.62, -0.94], "Al185": [0.53, -1.35, 1.9], "O223": [0.62, -0.84, -2.21], "O241": [1.5, -1.98, 0.54], "O242": [1.15, 1.95, 1.18], "Al152": [-2.4, -0.36, 0.98], "O146": [1.98, 1.19, -1.36], "Al197": [0.13, 2.72, -0.02], "Al201": [0.4, 1.11, 2.64], "Al196": [1.31, -2.26, -1.29], "Al175": [2.62, 1.41, 0.29], "O230": [-1.91, -2.15, 1.3], "O244": [1.56, -0.23, 2.79], "O261": [-1.37, 0.95, -3.52], "Al200": [-1.64, 2.66, -2.71], "H286": [-3.62, 1.65, -2.17], "O254": [-0.02, 3.15, -3.41], "O283": [-3.03, 3.2, -1.55], "O253": [-3.73, 0.88, -2.75], "O265": [4.1, 0.52, -3.28], "O237": [-5.06, -1.27, -1.85], "Al161": [4.55, 2.72, -1.7], "Hf47": [-3.12, 0.22, -4.71], "O211": [5.54, 1.23, -1.18], "O227": [-2.49, 3.53, -4.06], "Al180": [-5.45, 0.33, -2.71], "Hf49": [3.72, 2.37, -4.56], "O137": [-5.08, -0.47, -4.31], "O149": [5.51, 2.71, -3.48], "Hf42": [-4.43, 3.67, -5.0]}}, "change of HSE06's formation energy in a cell of twice the area, eV": 0.03, "higher_forms_without_the_electronic_search": {"r²SCAN": [{"eV_higher": 0.25, "net_spin_moment_mu_B": 0, "new_bonds_angstrom": {"Al172–O274": 1.82, "O217–H286": 0.99}, "broken_bonds_angstrom": {"Al172–O217": 2.92}}, {"eV_higher": 0.29, "net_spin_moment_mu_B": 0, "new_bonds_angstrom": {"Al161–O265": 1.99, "O211–H286": 0.99}, "broken_bonds_angstrom": {"Hf43–O265": 3.2}}, {"eV_higher": 0.42, "net_spin_moment_mu_B": 0, "new_bonds_angstrom": {"Al201–O284": 2.17, "O243–H286": 0.97}, "broken_bonds_angstrom": {"Al201–O243": 2.71}}, {"eV_higher": 0.54, "net_spin_moment_mu_B": 0, "new_bonds_angstrom": {"O228–H286": 0.99}, "broken_bonds_angstrom": {"Al152–O228": 2.47}}, {"eV_higher": 0.72, "net_spin_moment_mu_B": 0, "new_bonds_angstrom": {"O212–H286": 1.0}}]}}, {"charge": "0", "formation_energy_eV": {"HSE06": 2.55, "HISS": 2.62, "r²SCAN": 2.42}, "in_HSE06": {"net_spin_moment_mu_B": 1, "atoms": [{"atom": "H286", "bonds_angstrom": {}, "iao_charge": 0.04}], "largest_move_of_a_host_atom_angstrom": {"within 5 Å": 0.11, "beyond": 0.08}, "hirshfeld_spins": {"H286": 0.4, "O243": 0.19, "Al172": 0.11}, "hyperfine_couplings_MHz": [{"atom": "H286", "isotope": "H-1", "isotropic": 1062.7, "principal_values": [1054.9, 1059.6, 1073.7]}, {"atom": "O243", "isotope": "O-17", "isotropic": -112.1, "principal_values": [-177.1, -79.7, -79.5]}, {"atom": "O228", "isotope": "O-17", "isotropic": -23.3, "principal_values": [-33.9, -18.1, -18.0]}, {"atom": "O223", "isotope": "O-17", "isotropic": -16.7, "principal_values": [-31.9, -9.2, -9.1]}], "localised_orbitals": [{"eV": 1.31, "spin": "up", "filling": 1.0, "share_on_the_near_atoms": 0.93, "largest_shares": {"H286": 0.43, "O243": 0.25}}, {"eV": 4.72, "spin": "down", "filling": 0.0, "share_on_the_near_atoms": 0.9, "largest_shares": {"H286": 0.48, "O243": 0.15}}], "included_correction_for_periodic_images_eV": 0.0, "near_atoms_angstrom": {"H286": [0.0, 0.0, 0.0], "O243": [-0.64, -0.05, 1.57], "Al172": [-0.73, 0.16, -1.87], "O228": [-2.07, -0.59, -0.96], "Al185": [0.56, -1.37, 1.92], "O217": [-0.96, 1.89, -1.28], "O242": [1.05, 1.97, 1.13], "O241": [1.5, -1.99, 0.54], "O223": [0.66, -0.87, -2.32], "O146": [1.89, 1.21, -1.42], "Al152": [-2.45, -0.33, 0.97], "Al197": [0.04, 2.77, -0.1], "Al196": [1.3, -2.24, -1.3], "Al175": [2.52, 1.42, 0.24], "Al201": [0.4, 1.15, 2.64], "O230": [-1.98, -2.11, 1.3], "O244": [1.54, -0.2, 2.81]}}, "change of HSE06's formation energy in a cell of twice the area, eV": 0.0}, {"charge": "−1", "formation_energy_eV": {"HSE06": 5.02, "HISS": 5.7, "r²SCAN": 4.19}, "in_HSE06": {"net_spin_moment_mu_B": 0, "atoms": [{"atom": "H286", "bonds_angstrom": {"Al172": 1.699, "Al196": 1.86}, "bond_angles_degrees": [105.7], "iao_charge": -0.27}], "new_bonds_angstrom": {"Hf50–O223": 2.3, "Al172–H286": 1.7, "Al196–H286": 1.86}, "largest_move_of_a_host_atom_angstrom": {"within 5 Å": 0.48, "beyond": 0.16}, "localised_orbitals": [{"eV": 1.05, "spin": "both", "filling": 1.0, "share_on_the_near_atoms": 0.9, "largest_shares": {"H286": 0.41, "O223": 0.13, "O241": 0.09, "O243": 0.07}}], "included_correction_for_periodic_images_eV": 0.06, "near_atoms_angstrom": {"H286": [0.27, -0.6, -0.52], "O243": [-0.69, -0.1, 1.68], "Al172": [-0.62, 0.06, -1.81], "O228": [-2.1, -0.59, -0.97], "O217": [-0.94, 1.82, -1.26], "Al185": [0.55, -1.39, 1.9], "O242": [1.03, 1.9, 1.11], "Al152": [-2.42, -0.33, 0.95], "O146": [1.86, 1.17, -1.47], "Al196": [1.19, -2.05, -1.24], "O241": [1.56, -2.14, 0.63], "Al197": [0.03, 2.73, -0.09], "Al175": [2.5, 1.36, 0.21], "Al201": [0.36, 1.09, 2.64], "O223": [0.71, -0.91, -2.71], "O244": [1.53, -0.24, 2.81], "O230": [-2.05, -2.12, 1.31]}}, "change of HSE06's formation energy in a cell of twice the area, eV": 0.03, "higher_forms_without_the_electronic_search": {"r²SCAN": [{"eV_higher": 0.55, "net_spin_moment_mu_B": 0, "new_bonds_angstrom": {"O146–Al161": 1.99, "Al170–O217": 1.91, "Al195–H286": 1.84, "Al200–H286": 1.61}, "broken_bonds_angstrom": {"O149–Al161": 2.78, "Al200–O217": 3.22}}, {"eV_higher": 0.9, "net_spin_moment_mu_B": 0, "new_bonds_angstrom": {"Al195–H286": 1.75, "Al197–H286": 1.7}}, {"eV_higher": 0.97, "net_spin_moment_mu_B": 0, "new_bonds_angstrom": {"Hf50–O223": 2.38, "Al171–O228": 1.9, "Al172–H286": 1.82, "Al192–H286": 1.63, "Al196–O228": 1.91}, "broken_bonds_angstrom": {"Al152–O228": 2.99, "Al192–O228": 3.18}}, {"eV_higher": 1.04, "net_spin_moment_mu_B": 0, "new_bonds_angstrom": {"Al171–O228": 2.17, "Al179–H286": 1.8, "Al192–H286": 1.7}}, {"eV_higher": 1.32, "net_spin_moment_mu_B": 0, "new_bonds_angstrom": {"Al179–H286": 1.68, "Al195–H286": 1.65}}]}}], "agreement_of_the_functionals": {"formation_energies_of_one_sign": "3 of 3"}, "run_times": ["r²SCAN relaxation in our DFT code (285 atoms): 126 s on 16 vCPUs (AMD EPYC).", "search of the defect's forms with the learned potential PET-MAD, 2 runs (286 atoms): 280 to 472 s each on 16 vCPUs (AMD EPYC, Intel Xeon).", "r²SCAN single point with a search for lower states in our DFT code (285 atoms): 285 s on 16 vCPUs (AMD EPYC).", "r²SCAN rough single points on the proposed forms in our DFT code, 8 runs (286 atoms): 257 to 381 s each on 16 vCPUs (AMD EPYC 9755, Intel Xeon 6975P-C).", "r²SCAN relaxation in our DFT code, 25 runs (285 to 286 atoms): 14 to 29 s each on one H100.", "relaxations with a learned potential, and not DFT, 6 runs (286 atoms): 10 to 25 s each on one shared H100.", "r²SCAN single point with a search for lower states in our DFT code, 3 runs (286 atoms): 17 to 18 s each on one H100.", "HSE06 relaxation in our DFT code (285 atoms): 463 s on 32 vCPUs (AMD EPYC).", "HSE06 single point with a search for lower states in our DFT code (285 atoms): 61 s on one H200.", "HSE06 relaxation in our DFT code, 7 runs (286 to 571 atoms): 20 to 110 s each on one H100.", "HSE06 single point with a search for lower states in our DFT code, 6 runs (286 atoms): 55 to 120 s each on one H100.", "HISS single point with a search for lower states in our DFT code, 3 runs (286 atoms): 68 to 77 s each on one H100.", "HISS single point with a search for lower states in our DFT code (285 atoms): 80 s on one H200.", "TASK single point with a search for lower states in our DFT code, 3 runs (286 atoms): 18 to 20 s each on one H100.", "TASK single point with a search for lower states in our DFT code (285 atoms): 379 s on 16 vCPUs (AMD EPYC)."]}